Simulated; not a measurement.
{"material": "amorphous Bi₆₇W₃₃ oxide", "family": "optical oxide films and glasses", "design": {"base": "Bi", "second": "W", "second_percent": 33, "third": null, "third_percent": 0, "fourth": null, "fourth_percent": 0}, "nominal_atomic_percent": {"Bi": 22.37, "O": 66.61, "W": 11.02}, "method": "One cell of this glass, which learned potentials quenched from the melt and DFT then relaxed. One cell's values scatter about the glass's. Springs kept the hot anions from pairing. So fast a quench leaves more disorder than a real glass has, and the composition may really crystallise or unmix. VASP then calculated the cells in r²SCAN+rVV10 at one k-point, without spin. A cell counts as relaxed if no force is over 0.15 eV/Å. A learned potential proposes how the ions follow a strain or a field, and directions in which it slides are pinned. That can leave one cell's modulus a fifth too high. The moduli are Voigt's averages, an upper bound. Neighbours are counted within 1.32 times the cation's usual distance to its three nearest anions, and their means are over the cations. The mean bond length averages each kind of bond's median. The formation energy is from the elements' crystals and molecules, whose runs had their own cutoff and k-meshes, with no correction. The electrons' responses are plain r²SCAN's. ε∞ and the Born charges are from our DFT code, by perturbation theory on a 3×3×3 mesh, and the ions' part of κ from its r²SCAN+rVV10 forces at one k-point. For the charges and the ions' part, our DFT code first relaxed each cell's atoms and volume again, in r²SCAN+rVV10. ε∞, the other values and any relaxed structure shown are of the cells as VASP had relaxed them. The spectrum is VASP's, of independent electrons on a 2×2×2 mesh, with the empty bands raised by HSE06's shift. Tauc's line is fitted where α is 30,000 to 200,000 per cm, and no gap is given where it ends well below the cells' lowest transitions. The index is at 633 nm, from our DFT code's ε∞, with that spectrum's dispersion.", "check_against_measurements": {"summary": "Against measurements on dense films and bulk glasses of oxides and oxynitrides, this method's mean error, and its root-mean-square error in a change, were: density 1% low and 5% (45 cases); Young's modulus 18% low and 21% (29 cases); index 1% high and 3% (34 cases); dielectric constant κ 3% low and 37% (76 cases); Tauc gap 13% low and 23% (31 cases, and 1 with no value). Over amorphous materials of all sorts, they were 1% high and 2% for 50 bond lengths, and 1% high and 13% for 53 coordination numbers. No formation energy or thermal conductivity was compared. Those cases had ε∞, the Born charges and the forces from VASP, so the index and κ with our DFT code's haven't been compared with measurements.", "properties": {"density": {"bar": "met", "least_change_taken_as_resolved": "12%"}, "Young's modulus": {"bar": "missed, with an error in a change of 21% (23% among films), against a bar of 11% and 64% for predicting no change", "least_change_taken_as_resolved": "26%"}, "refractive index": {"bar": "missed, with an error in a change of 4.1% among films, against a bar of 3.5% and 19% for predicting no change", "least_change_taken_as_resolved": "7%"}, "dielectric constant κ": {"bar": "missed, with an error in a change of 37% (45% among films), against a bar of 15% and 90% for predicting no change", "least_change_taken_as_resolved": "57%"}, "Tauc gap": {"bar": "missed, with an error in a change of 23%, against a bar of 9% and 39% for predicting no change", "least_change_taken_as_resolved": "26%"}, "mean bond length": {"bar": "missed, with an error in a change of 2.7% among films, against a bar of 2% and 22% for predicting no change", "least_change_taken_as_resolved": "4%"}, "mean coordination number": {"bar": "missed, with an error in a change of 13% (15% among films), against a bar of 10% and 69% for predicting no change", "least_change_taken_as_resolved": "17%"}}}, "atoms_in_the_cell": {"Bi": 22, "O": 66, "W": 11}, "density_g_per_cm3": 7.52, "youngs_modulus_gpa": null, "mean_coordination": 5.242, "mean_bond_length_angstrom": 2.165, "formation_energy_ev_per_atom": -1.767, "static_dielectric_constant": 21.084, "refractive_index": 2.174, "tauc_gap_ev": 3.479, "bulk_modulus_gpa": null, "shear_modulus_gpa": null, "electronic_dielectric_constant": 4.446, "hse06_gap_between_levels_at_gamma_ev": 3.642, "failures": [], "structure_from_the_learned_potential": {"cubic_cell_side_angstrom": 12.206, "positions_angstrom": {"Bi": [[3.45, 10.556, 2.154], [12.069, 0.108, 7.676], [10.339, 7.909, 9.951], [6.178, 10.308, 4.053], [7.359, 0.956, 8.184], [3.278, 11.623, 11.11], [0.524, 9.407, 0.132], [6.837, 0.16, 0.621], [10.387, 6.574, 6.214], [3.688, 11.931, 6.259], [8.64, 2.945, 10.65], [0.583, 5.718, 0.3], [9.045, 2.987, 2.225], [1.295, 1.565, 0.978], [5.612, 2.351, 5.54], [2.236, 3.115, 6.429], [3.778, 6.917, 1.244], [1.448, 8.873, 8.653], [0.844, 7.697, 3.431], [2.998, 3.838, 11.0], [9.523, 11.387, 2.943], [6.026, 5.226, 7.468]], "O": [[1.424, 7.548, 1.223], [5.457, 1.007, 7.322], [9.021, 1.944, 0.251], [9.379, 4.816, 6.884], [5.171, 5.048, 9.924], [1.52, 3.581, 0.295], [5.631, 6.846, 12.198], [3.818, 8.962, 0.865], [12.14, 5.05, 7.275], [6.915, 1.898, 10.028], [4.559, 9.587, 5.711], [9.384, 0.61, 10.179], [1.058, 3.278, 4.468], [11.109, 10.739, 10.836], [4.679, 3.713, 3.474], [9.397, 8.167, 0.135], [11.04, 8.186, 2.424], [2.319, 8.164, 6.337], [7.494, 2.967, 7.139], [11.726, 1.067, 11.868], [0.791, 5.32, 2.525], [2.151, 11.371, 0.697], [9.813, 1.738, 6.596], [9.505, 11.441, 0.744], [1.123, 4.606, 9.833], [7.51, 6.527, 10.024], [3.33, 7.46, 3.932], [6.355, 1.981, 1.757], [2.474, 1.37, 11.402], [6.748, 5.274, 5.423], [11.964, 11.953, 5.584], [8.562, 8.134, 7.185], [9.011, 6.511, 4.539], [10.518, 3.672, 4.759], [2.643, 5.883, 11.8], [7.296, 11.455, 2.466], [9.747, 10.735, 7.559], [7.917, 10.415, 5.314], [3.489, 1.764, 5.455], [9.749, 5.755, 1.574], [11.149, 2.934, 9.01], [4.856, 11.664, 0.497], [4.607, 6.714, 6.746], [1.291, 10.764, 7.825], [8.009, 7.935, 2.668], [11.893, 11.646, 2.865], [11.668, 8.284, 8.361], [1.523, 1.387, 7.338], [4.64, 3.808, 6.859], [11.715, 5.901, 4.6], [3.475, 1.694, 1.95], [1.741, 9.896, 10.669], [4.504, 3.999, 0.566], [5.965, 7.701, 4.508], [5.269, 12.057, 4.775], [8.054, 2.882, 4.53], [1.533, 9.728, 2.872], [7.332, 4.32, 11.803], [6.846, 5.468, 2.719], [12.07, 7.733, 11.138], [12.075, 9.37, 4.817], [11.26, 3.364, 2.272], [9.568, 1.166, 3.018], [10.586, 5.7, 9.707], [2.27, 11.499, 4.576], [7.005, 10.469, 8.101]], "W": [[11.984, 4.262, 3.706], [8.304, 9.897, 7.055], [4.771, 2.883, 1.949], [10.362, 12.19, 11.52], [6.391, 5.691, 11.058], [9.064, 3.191, 5.974], [0.545, 10.942, 4.279], [9.508, 7.482, 1.748], [3.887, 7.909, 5.591], [7.212, 6.439, 4.107], [11.777, 4.562, 8.937]]}}, "structure_relaxed_by_dft": {"cubic_cell_side_angstrom": 11.923, "positions_angstrom": {"Bi": [[3.453, 10.485, 2.032], [11.675, 0.214, 7.498], [9.986, 7.802, 9.817], [5.942, 10.183, 4.054], [6.983, 0.952, 8.089], [3.2, 11.43, 10.641], [0.571, 9.274, 0.224], [6.773, 0.061, 0.419], [10.277, 6.564, 6.172], [3.343, 11.832, 6.26], [8.529, 2.775, 10.444], [0.596, 5.64, 0.142], [8.854, 2.73, 2.343], [1.227, 1.56, 0.944], [5.394, 2.365, 5.442], [2.129, 3.27, 6.308], [3.746, 6.79, 1.175], [1.374, 8.622, 8.434], [0.901, 7.509, 3.389], [3.015, 3.748, 10.63], [9.239, 10.807, 2.856], [5.95, 5.148, 7.431]], "O": [[1.461, 7.424, 1.172], [5.018, 1.135, 7.426], [8.921, 1.61, 0.243], [9.241, 4.744, 6.769], [5.269, 4.868, 9.808], [1.596, 3.578, 0.287], [5.71, 6.807, 0.023], [3.813, 8.84, 0.796], [11.904, 4.913, 7.083], [6.671, 1.773, 10.045], [4.186, 9.417, 5.567], [9.107, 0.453, 9.801], [0.88, 3.247, 4.399], [10.723, 10.24, 10.399], [4.742, 3.641, 3.39], [9.086, 7.05, 0.101], [10.73, 8.109, 2.139], [2.052, 7.76, 6.063], [7.258, 3.025, 7.105], [11.546, 0.776, 11.431], [0.85, 5.213, 2.417], [2.078, 11.202, 0.588], [9.599, 1.747, 6.496], [9.243, 10.888, 0.632], [1.012, 4.534, 9.665], [7.503, 6.429, 9.688], [3.204, 7.138, 3.752], [6.315, 1.878, 1.621], [2.43, 1.456, 11.025], [6.682, 5.171, 5.333], [11.632, 11.848, 5.377], [8.372, 7.966, 7.161], [8.8, 6.701, 4.51], [9.996, 3.64, 4.413], [2.664, 5.86, 11.368], [7.048, 11.072, 2.345], [9.683, 10.506, 7.405], [7.828, 10.171, 5.193], [3.272, 1.863, 5.244], [9.913, 5.398, 2.239], [10.838, 2.782, 8.847], [4.71, 11.486, 0.327], [4.534, 6.712, 6.7], [1.202, 10.538, 7.586], [7.823, 7.838, 2.537], [11.573, 11.385, 2.625], [11.311, 7.954, 8.123], [1.543, 1.441, 7.236], [4.407, 3.892, 6.772], [11.466, 5.789, 4.522], [3.418, 1.615, 1.926], [1.73, 9.693, 10.383], [4.484, 3.906, 0.495], [5.725, 7.563, 4.367], [5.194, 0.024, 4.888], [7.679, 2.669, 4.503], [1.553, 9.549, 2.789], [7.459, 4.294, 11.68], [6.896, 5.36, 2.601], [11.813, 7.6, 10.864], [11.692, 9.231, 4.663], [11.112, 3.046, 2.122], [9.244, 0.882, 3.14], [10.24, 5.547, 9.536], [2.201, 11.378, 4.391], [6.886, 10.334, 7.989]], "W": [[11.634, 4.216, 3.474], [8.188, 9.721, 6.946], [4.744, 2.779, 1.865], [10.083, 11.731, 11.152], [6.501, 5.622, 10.872], [8.793, 3.153, 5.855], [0.489, 10.785, 4.097], [9.315, 7.042, 1.85], [3.712, 7.691, 5.432], [7.062, 6.364, 4.023], [11.413, 4.44, 8.73]]}}, "notes_on_the_results": {"why_null": "Values of youngs_modulus_gpa, bulk_modulus_gpa and shear_modulus_gpa that aren't known to be sound are left out."}, "run_times": ["melt and quench on the learned potential PET-MAD-S 1.6, 6 runs (99 to 104 atoms): 4,823 to 16,939 s each on 4 vCPUs (AMD EPYC, Intel Xeon).", "r²SCAN response to a field in our DFT code, 8 runs (99 atoms): 34 to 55 s each on one H100.", "r²SCAN+rVV10 relaxation in our DFT code, 4 runs (99 atoms): 77 to 167 s each on 8 vCPUs (AMD EPYC, Intel Xeon).", "r²SCAN+rVV10 force constants in our DFT code, along moves proposed by the learned potential PET-MAD-S 1.6, 4 runs (99 atoms): 217 to 951 s each on 8 vCPUs (AMD EPYC, Intel Xeon)."]}